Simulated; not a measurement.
{"formula": "SrWO4", "space_group": "P4/nbm", "property": "Seebeck coefficient against doping and temperature", "of": {"carriers": "electrons"}, "method": {"name": "Boltzmann equation at a constant relaxation time, on HSE06's bands with spin–orbit coupling, as our own script fitted them to its levels and r²SCAN's", "program": "The DFT code and BoltzTraP2 26.3.1", "known_error": "In our only tests with gaps over 1 eV in r²SCAN, on three oxides and TiCoSb, whose gaps reach 2.2 eV, it fell short of all 14 measured coefficients, typically by a third."}, "notes": ["BoltzTraP2 interpolated the bands from 132 k-points that symmetry leaves distinct, and misses further points near the edges by about 1 meV.", "Each mass is that of one parabolic band with as many electrons and the same conductivity or Seebeck coefficient.", "The values without an axis are for grains of all orientations side by side.", "While one sign of carrier conducts, the coefficient depends on how the relaxation time changes with energy, and not on its length. The second set of values has scattering in proportion to the density of states, which in doped crystals missed measurements by more, nearly always falling short, and sometimes had the wrong sign.", "The highest power factor is sought among the dopings of 10¹⁷ to 10²¹ per cm³ that give the coefficient the carriers' own sign, and leave the Fermi level within 0.5 eV of the gap.", "Doping only moves the Fermi level in the static crystal's bands, which is crude at 10²¹ per cm³. Phonon drag and polarons are left out, and whether the crystal can be so doped or so heated isn't calculated.", "The remaining notes are on the crystal's structure and ground state.", "In a wide-gap oxide of Ti, V, Nb, Ta, Mo or W, the gap in r²SCAN is typically 0 to 15% below the measured edge of absorption, by our tests."], "values": {"net_doping_per_cm3": [1e+18, 1e+19, 1e+20, 1e+21], "seebeck_coefficient_microvolt_per_K": {"300 K": [-535, -339, -156, -49], "600 K": [-631, -434, -242, -92], "900 K": [-696, -498, -303, -135]}, "seebeck_coefficient_with_scattering_by_density_of_states_microvolt_per_K": {"300 K": [-483, -288, -113, -28], "600 K": [-574, -377, -187, -40], "900 K": [-632, -434, -240, -68]}, "seebeck_coefficient_by_axis_microvolt_per_K": {"a": {"300 K": [-535, -339, -156, -47], "600 K": [-630, -432, -241, -88], "900 K": [-693, -495, -300, -131]}, "c": {"300 K": [-536, -339, -155, -52], "600 K": [-633, -436, -245, -98], "900 K": [-700, -502, -308, -141]}}, "conductivity_over_relaxation_time_1e18_per_ohm_m_s": {"300 K": [0.02, 0.2, 1.9, 17], "600 K": [0.018, 0.18, 1.8, 15], "900 K": [0.015, 0.15, 1.5, 12]}, "conductivity_over_relaxation_time_by_axis_1e18_per_ohm_m_s": {"a": {"300 K": [0.018, 0.18, 1.8, 16], "600 K": [0.017, 0.17, 1.6, 13], "900 K": [0.014, 0.14, 1.3, 10]}, "c": {"300 K": [0.023, 0.23, 2.2, 20], "600 K": [0.021, 0.21, 2.1, 18], "900 K": [0.018, 0.18, 1.7, 14]}}, "fermi_level_above_the_conduction_band_bottom_eV": {"300 K": [-0.1, -0.04, 0.04, 0.23], "600 K": [-0.25, -0.13, 0.0, 0.21], "900 K": [-0.44, -0.26, -0.07, 0.15]}, "conductivity_mass_in_electron_masses": {"300 K": [1.4, 1.4, 1.5, 1.6], "600 K": [1.6, 1.6, 1.6, 1.9], "900 K": [1.9, 1.9, 1.9, 2.4]}, "seebeck_mass_in_electron_masses": {"300 K": [1.4, 1.4, 1.4, 1.7], "600 K": [1.5, 1.5, 1.5, 1.6], "900 K": [1.6, 1.6, 1.6, 1.8]}, "highest_power_factor_over_relaxation_time_1e10_W_per_m_K2_s": {"300 K": 4.7, "600 K": 14, "900 K": 22}, "doping_at_that_power_factor_per_cm3": {"300 K": 1e+20, "600 K": 5e+20, "900 K": 7e+20}, "seebeck_coefficient_at_that_power_factor_microvolt_per_K": {"300 K": -137, "600 K": -132, "900 K": -157}, "gap_of_these_bands_eV": 5.33}, "structure": {"origin_choice": 2, "cell": {"a": 5.864, "c": 5.079}, "sites": [["Sr", "2a", 0.25, 0.25, 0], ["W", "2d", 0.75, 0.25, 0.5], ["O", "8m", 0.0825, 0.9175, 0.2777]], "relaxed_in": "r²SCAN", "starting_structure": "a guess, made by putting other elements into another crystal's structure, and relaxing or resizing it with learned potentials"}, "ground_state": {"method": "r²SCAN", "program": "dft", "energy_above_hull_meV_per_atom": 46, "magnetic_order": "none"}, "notes_on_the_results": {"notes": ["The bands are r²SCAN's, corrected by a fit to HSE06's own levels at 39 k-points. Near the edges the fit misses a point that is left out of it by about 3 meV, on average.", "The bands have a gap of 5.33 eV, against a gap of 4.26 eV in r²SCAN with spin–orbit coupling.", "Within 0.3 eV of their bottom, the conduction bands have minima at Γ (one valley).", "The remaining notes are on the crystal's structure and ground state.", "The crystal's relaxation began in space group P2/c with 12 atoms in the primitive cell, and ended within 0.03 Å of the higher symmetry of space group P4/nbm.", "The crystal lies 46 meV per atom above another structure of this formula, one from the Materials Project in space group I4_1/a."]}, "run_times": {"this_property": ["r²SCAN+SOC single point with band energies, 2 runs (12 atoms, 48 k-points): 10 s (bands at 36 k-points) and 26 s (bands at 120 k-points) on 16 vCPUs (Intel Xeon).", "r²SCAN+SOC single point with band energies (12 atoms, 48 k-points, bands at 9 k-points): 18 s on 4 vCPUs (Intel Xeon).", "Gaussian-process model of a hybrid's correction to the bands, 3 runs: 2 s each on 4 vCPUs (AMD EPYC), summing to 6 s.", "HSE06+SOC single point with band energies, 2 runs (12 atoms, 36 k-points, light settings): 53 s (bands at 12 k-points) and 3.8 min (bands at 18 k-points) on 16 vCPUs (Intel Xeon).", "BoltzTraP2, band interpolation and Boltzmann transport (12 atoms, 10 bands, 132 irreducible k-points): 8 s on 4 vCPUs (AMD EPYC).", "BoltzTraP2, band interpolation and search for valleys (12 atoms, 10 bands, 132 irreducible k-points): 3 s on 4 vCPUs (AMD EPYC).", "Together these used 87 vCPU-minutes."]}}